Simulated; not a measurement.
{"formula": "Mn3B4", "space_group": "Immm", "property": "relaxed structure and ground state", "method": {"name": "revPBE", "program": "dft", "in_general": "The crystal is relaxed with density functional theory in a plane-wave PAW code, using revPBE, a GGA functional, with spin. DFT starts from a learned potential's guess (PET-MAD or PET-OMat) where that lies near the starting structure, and from the starting structure too where the guess goes far. A few collinear magnetic orders are tried wherever a moment survives, and the relaxation keeps the starting symmetry unless such an order lowers it. All this is at 0 K, for perfectly ordered crystals, without zero-point energy, spin–orbit coupling, a Hubbard U or long-range dispersion forces."}, "structure": {"cell": {"a": 2.964, "b": 3.004, "c": 12.726}, "sites": [["Mn", "2a", 0, 0, 0], ["Mn", "4j", 0.5, 0, 0.185], ["B", "4i", 0, 0, 0.4328], ["B", "4j", 0.5, 0, 0.3563]], "relaxed_in": "revPBE", "starting_structure": "a measured one from the Crystallography Open Database", "before_relaxation": {"space_group": "Immm", "cell": {"a": 2.96, "b": 3.032, "c": 12.86}, "sites": [["Mn", "2a", 0, 0, 0], ["Mn", "4j", 0.5, 0, 0.186], ["B", "4i", 0, 0, 0.443], ["B", "4j", 0.5, 0, 0.371]]}}, "values": {"volume_Å3_per_atom": 8.09, "density_g_per_cm3": 6.1, "formation_energy_eV_per_atom": -0.404, "band_gap_eV": 0.0, "magnetic_order": "ferrimagnetic", "net_spin_moment_μB_per_formula_unit": 2.19, "largest_atomic_spin_moment_μB": 1.76}, "measured": ["Measured at an unlisted temperature: a = 2.960 Å, b = 3.032 Å and c = 12.860 Å (Acta Chemica Scandinavica, 1950; COD 1511484). The relaxed volume is 1.8% smaller. Only the cell is compared, since that entry's coordinates are uncertain."], "notes_on_the_results": {"notes": ["Relaxed Mn₃B₄: space group Immm, 7 atoms in the primitive cell, 8.09 Å³ per atom, 6.10 g/cm³", "Neighbours: Mn1 has 12 B (8 at 2.28 and 4 at 2.37 Å) and 8 Mn (4 at 2.78, 2 at 2.96 and 2 at 3.00 Å). Mn2 has 7 B (2 at 2.12, 4 at 2.17 and 1 at 2.18 Å) and 10 Mn at 2.68 to 3.00 Å. B1 has 3 B (1 at 1.71 and 2 at 1.77 Å) and 6 Mn (2 at 2.12 and 4 at 2.28 Å). B2 has 2 B at 1.77 Å (113° apart) and 7 Mn (4 at 2.17, 1 at 2.18 and 2 at 2.37 Å).", "DFT ends in this structure both from the starting structure and from a learned potential's guess.", "Formation energy: −0.404 eV per atom, from α-Mn (space group I-43m, taken as ferrimagnetic, unlike the real metal) and α-rhombohedral B (space group R-3m).", "Magnetism: ferrimagnetic, with a net moment of 2.19 μB per formula unit (μ₀M = 0.451 T). Spins are parallel out to 2.68 Å, and opposed in all of the Mn1–Mn2 pairs at 2.78 Å and in none of the Mn1–Mn1 pairs at 2.96 Å. The moments within atomic spheres, whose radii are about 0.4 of each atom's shortest bond and so grow with it, are Mn1 −1.47, Mn2 1.76, B2 −0.04 μB.", "This is the lowest state found from 19 collinear starts. On the structure relaxed from parallel spins, rougher runs with fewer k-points give the states these energies in meV per Mn, by the share of pairs that are opposed: this order (none of Mn2–Mn2 at 2.66 Å and all of Mn1–Mn2 at 2.82 Å), −3.6; parallel, 0; none of Mn2–Mn2 at 2.66 Å and half of Mn1–Mn2 at 2.82 Å, +2.6; all of Mn2–Mn2 at 2.66 Å and all of Mn1–Mn2 at 2.82 Å, +84. With each relaxed and with the full k-points, this state lies 9.4 meV per Mn below parallel spins. The list leaves out further states, from +55 up.", "Band gap (revPBE): none, so it is a metal. The density of states at the Fermi level, averaged over about 0.1 eV, is 0.37 per eV per atom. Its spin polarisation is 23%, in favour of the minority spin."]}, "run_times": {"this_calculation": ["revPBE single point, 21 runs: from 4 s (7 atoms, 160 k-points, spin-polarised) to 15 s (14 atoms, 288 k-points, spin-polarised, light settings) on 4 vCPUs (AMD EPYC), summing to 2.7 min.", "revPBE single point, 5 runs (spin-polarised): from 4 s (14 atoms, 288 k-points, light settings) to 12 s (14 atoms, 256 k-points, light settings) on 16 vCPUs, summing to 37 s.", "revPBE relaxation, 4 runs (spin-polarised): from 5 s (7 atoms, 675 k-points, 6 steps) to 35 s (14 atoms, 324 k-points, 7 steps) on 16 vCPUs (AMD EPYC), summing to 56 s.", "revPBE relaxation, 2 runs (7 atoms): 7 s (243 k-points, spin-polarised, 5 steps) and 15 s (675 k-points, 8 steps) on 4 vCPUs (AMD EPYC).", "revPBE single point with band energies (7 atoms, 1,568 k-points, bands at 623 k-points, spin-polarised): 10 s on 16 vCPUs (AMD EPYC).", "Together these used 40 vCPU-minutes."]}}